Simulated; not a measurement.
{"formula": "LaTaON2", "space_group": "P2_1/c", "property": "Bader charges", "method": {"name": "r²SCAN, with Bader's analysis of the density", "program": "our DFT code", "known_error": "In our tests on over 100 crystals, our DFT code's and VASP's mean charges of an element differed by 0.01 e in the median, and by about 0.3 e at most, in perchlorates, where our DFT code's match a calculation with all the electrons."}, "notes": ["A Bader charge is not an oxidation state: in a salt it's usually smaller, and in an alloy it also counts how the atoms share the space.", "Our own script averages the atoms' charges, and gives any maximum of the density on a bond between two like atoms of a non-metal or metalloid to those atoms.", "The values leave out spin–orbit coupling.", "The remaining notes are on the crystal's structure and ground state.", "The gap in r²SCAN is typically 20 to 30% too narrow, by our tests."], "values": {"mean_charges_e": {"La": 2.03, "Ta": 2.71, "O": -1.38, "N": -1.68}, "mean_basin_volumes_Å3": {"La": 18.0, "Ta": 9.5, "O": 12.0, "N": 13.4}}, "structure": {"cell": {"a": 8.045, "b": 8.17, "c": 11.388, "beta": 134.96}, "sites": [["La", "4e", 0.0221, 0.2433, 0.0103], ["La", "4e", 0.4758, 0.7438, 0.4871], ["Ta", "4e", 0.0165, 0.0075, 0.2617], ["Ta", "4e", 0.493, 0.506, 0.2387], ["O", "4e", 0.22, 0.5382, 0.4993], ["O", "4e", 0.2989, 0.0328, 0.7991], ["N", "4e", 0.0053, 0.7486, 0.2217], ["N", "4e", 0.201, 0.5297, 0.9996], ["N", "4e", 0.2838, 0.0242, 0.283], ["N", "4e", 0.485, 0.246, 0.2117]], "relaxed_in": "r²SCAN", "starting_structure": "a calculated one from the Open Quantum Materials Database"}, "ground_state": {"method": "r²SCAN", "program": "our DFT code", "energy_above_hull_meV_per_atom": 10, "magnetic_order": "none"}, "notes_on_the_results": {"notes": ["The remaining notes are on the crystal's structure and ground state.", "The crystal lies 10 meV per atom above another structure of this formula, one from OQMD in space group P1."]}, "run_times": {"this_property": ["Our DFT code, r²SCAN single point with Bader charges (40 atoms, 90 k-points): 60 s on 16 vCPUs (Intel Xeon)."]}}